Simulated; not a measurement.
{"material": "amorphous Si₅₅Al₄₀Ti₅ oxide", "family": "silicate glasses and oxynitrides", "design": {"base": "Si", "second": "Al", "second_percent": 40, "third": "Ti", "third_percent": 5, "fourth": null, "fourth_percent": 0, "nitrogen": 0}, "nominal_atomic_percent": {"Al": 14.29, "O": 64.29, "Si": 19.64, "Ti": 1.79}, "method": "One cell of this glass, which learned potentials quenched from the melt and DFT then relaxed. One cell's values scatter about the glass's. Springs kept the hot anions from pairing. So fast a quench leaves more disorder than a real glass has, and the composition may really crystallise or unmix. VASP then calculated the cells in r²SCAN+rVV10 at one k-point, without spin. A cell counts as relaxed if no force is over 0.15 eV/Å. A learned potential proposes how the ions follow a strain or a field, and directions in which it slides are pinned. That can leave one cell's modulus a fifth too high. The moduli are Voigt's averages, an upper bound. Neighbours are counted within 1.32 times the cation's usual distance to its three nearest anions, and their means are over the cations. The mean bond length averages each kind of bond's median. The formation energy is from the elements' crystals and molecules, whose runs had their own cutoff and k-meshes, with no correction. The electrons' responses are plain r²SCAN's. The spectrum is of independent electrons on a finer mesh, with the empty bands raised by HSE06's shift. Tauc's line is fitted where α is 30,000 to 200,000 per cm, and no gap is given where it ends well below the cells' lowest transitions. The index is at 633 nm, from ε∞ in a finite field, with that spectrum's dispersion.", "check_against_measurements": {"summary": "Against measurements on dense films and bulk glasses of oxides and oxynitrides, this method's mean error, and its root-mean-square error in a change, were: density 1% low and 5% (45 cases); Young's modulus 18% low and 21% (29 cases); index 1% high and 3% (34 cases); dielectric constant κ 3% low and 37% (76 cases); Tauc gap 13% low and 23% (31 cases, and 1 with no value). Over amorphous materials of all sorts, they were 1% high and 2% for 50 bond lengths, and 1% high and 13% for 53 coordination numbers. No formation energy or thermal conductivity was compared.", "properties": {"density": {"bar": "met", "least_change_taken_as_resolved": "12%"}, "Young's modulus": {"bar": "missed, with an error in a change of 21% (23% among films), against a bar of 11% and 64% for predicting no change", "least_change_taken_as_resolved": "26%"}, "refractive index": {"bar": "missed, with an error in a change of 4.1% among films, against a bar of 3.5% and 19% for predicting no change", "least_change_taken_as_resolved": "7%"}, "dielectric constant κ": {"bar": "missed, with an error in a change of 37% (45% among films), against a bar of 15% and 90% for predicting no change", "least_change_taken_as_resolved": "57%"}, "Tauc gap": {"bar": "missed, with an error in a change of 23%, against a bar of 9% and 39% for predicting no change", "least_change_taken_as_resolved": "26%"}, "mean bond length": {"bar": "missed, with an error in a change of 2.7% among films, against a bar of 2% and 22% for predicting no change", "least_change_taken_as_resolved": "4%"}, "mean coordination number": {"bar": "missed, with an error in a change of 13% (15% among films), against a bar of 10% and 69% for predicting no change", "least_change_taken_as_resolved": "17%"}}}, "atoms_in_the_cell": {"Al": 14, "O": 65, "Si": 20, "Ti": 2}, "density_g_per_cm3": 2.427, "youngs_modulus_gpa": 79.099, "mean_coordination": 4.167, "mean_bond_length_angstrom": 1.699, "formation_energy_ev_per_atom": -3.03, "static_dielectric_constant": 5.179, "refractive_index": 1.536, "bulk_modulus_gpa": 48.2, "shear_modulus_gpa": 32.246, "electronic_dielectric_constant": 2.326, "hse06_gap_between_levels_at_gamma_ev": 4.511, "failures": [], "structure_from_the_learned_potential": {"cubic_cell_side_angstrom": 11.23, "positions_angstrom": {"Al": [[10.481, 0.789, 6.586], [2.259, 7.105, 6.257], [2.369, 0.902, 2.613], [9.09, 6.382, 7.816], [0.402, 2.349, 4.763], [8.997, 0.779, 3.611], [1.779, 9.824, 6.795], [3.474, 9.984, 4.724], [3.19, 5.328, 8.106], [3.878, 2.957, 1.537], [9.618, 7.101, 11.216], [8.694, 8.692, 9.194], [2.508, 1.546, 5.854], [5.907, 9.354, 1.233]], "O": [[8.372, 6.185, 0.853], [10.237, 8.591, 4.859], [4.418, 8.459, 9.812], [1.847, 7.773, 10.026], [1.03, 1.233, 1.539], [0.271, 3.988, 5.251], [5.625, 6.175, 9.58], [2.803, 11.094, 5.955], [2.134, 3.518, 0.791], [8.969, 10.315, 8.637], [3.257, 7.114, 7.876], [8.111, 3.659, 5.257], [1.814, 5.383, 6.934], [1.971, 1.797, 4.122], [4.449, 4.137, 0.379], [0.828, 1.598, 6.377], [2.659, 8.749, 5.649], [10.335, 5.581, 6.979], [0.441, 3.555, 7.948], [10.494, 1.172, 8.531], [7.208, 10.485, 0.865], [3.784, 1.297, 1.742], [9.283, 10.34, 3.023], [9.727, 0.248, 10.895], [6.192, 7.799, 0.421], [5.105, 5.99, 3.131], [0.766, 2.305, 10.226], [7.803, 5.834, 3.641], [3.19, 6.286, 5.002], [8.893, 7.965, 2.607], [3.637, 8.203, 3.247], [9.071, 1.265, 1.933], [9.081, 3.649, 2.852], [9.311, 8.145, 7.33], [2.482, 9.643, 8.351], [5.181, 10.249, 4.547], [6.362, 8.607, 2.781], [6.309, 2.401, 6.624], [8.864, 1.511, 6.723], [9.314, 6.957, 9.482], [5.238, 4.379, 5.225], [6.985, 8.443, 9.202], [4.242, 9.739, 1.179], [5.464, 7.722, 5.045], [2.723, 4.757, 9.631], [1.822, 8.562, 1.323], [10.372, 1.155, 4.615], [0.012, 6.844, 0.467], [3.83, 3.669, 3.102], [11.136, 10.266, 6.672], [4.931, 4.552, 7.74], [7.731, 9.186, 4.835], [0.724, 7.943, 6.799], [9.605, 3.478, 9.496], [10.689, 3.244, 0.981], [2.576, 10.414, 3.149], [7.474, 5.737, 7.654], [3.633, 2.657, 6.517], [8.1, 3.121, 0.362], [6.487, 3.733, 3.068], [9.212, 8.881, 11.107], [6.907, 3.861, 9.383], [2.582, 6.122, 0.67], [7.962, 1.476, 9.467], [7.572, 1.207, 4.481]], "Si": [[10.964, 2.692, 9.061], [5.112, 4.409, 3.611], [7.72, 2.142, 5.793], [8.112, 3.002, 9.982], [9.218, 2.816, 1.481], [7.889, 4.225, 3.763], [5.853, 7.728, 10.044], [3.071, 9.202, 2.093], [1.519, 7.311, 0.31], [3.016, 4.733, 11.193], [0.346, 4.625, 6.727], [5.043, 3.389, 6.466], [9.027, 8.955, 3.868], [4.303, 7.007, 4.14], [6.185, 9.021, 4.371], [6.342, 5.134, 8.586], [0.835, 2.501, 0.597], [9.212, 0.447, 9.37], [3.01, 8.312, 9.04], [10.564, 8.678, 6.447]], "Ti": [[7.466, 6.881, 2.172], [8.945, 10.439, 0.949]]}}, "structure_relaxed_by_dft": {"cubic_cell_side_angstrom": 11.239, "positions_angstrom": {"Al": [[10.485, 0.797, 6.591], [2.266, 7.113, 6.263], [2.364, 0.898, 2.621], [9.093, 6.389, 7.825], [0.401, 2.352, 4.764], [9.004, 0.786, 3.609], [1.773, 9.822, 6.793], [3.475, 9.994, 4.73], [3.189, 5.326, 8.105], [3.878, 2.959, 1.538], [9.625, 7.104, 11.224], [8.701, 8.695, 9.213], [2.503, 1.546, 5.865], [5.924, 9.36, 1.237]], "O": [[8.384, 6.188, 0.858], [10.246, 8.598, 4.865], [4.417, 8.45, 9.825], [1.851, 7.773, 10.035], [1.032, 1.225, 1.536], [0.269, 3.988, 5.256], [5.636, 6.174, 9.594], [2.79, 11.101, 5.953], [2.146, 3.51, 0.782], [8.983, 10.316, 8.663], [3.257, 7.112, 7.882], [8.124, 3.666, 5.257], [1.808, 5.393, 6.94], [1.969, 1.791, 4.13], [4.462, 4.142, 0.39], [0.823, 1.608, 6.384], [2.678, 8.751, 5.656], [10.344, 5.597, 6.985], [0.437, 3.564, 7.953], [10.499, 1.174, 8.539], [7.228, 10.49, 0.872], [3.781, 1.3, 1.759], [9.283, 10.355, 3.028], [9.745, 0.252, 10.916], [6.206, 7.812, 0.416], [5.1, 5.991, 3.134], [0.761, 2.314, 10.231], [7.8, 5.859, 3.65], [3.189, 6.29, 5.009], [8.908, 7.97, 2.611], [3.643, 8.207, 3.251], [9.084, 1.284, 1.94], [9.091, 3.684, 2.848], [9.327, 8.151, 7.345], [2.483, 9.642, 8.348], [5.184, 10.251, 4.556], [6.374, 8.613, 2.784], [6.319, 2.417, 6.626], [8.874, 1.523, 6.732], [9.31, 6.954, 9.494], [5.239, 4.387, 5.229], [6.991, 8.446, 9.203], [4.258, 9.739, 1.188], [5.474, 7.719, 5.047], [2.739, 4.758, 9.634], [1.832, 8.564, 1.325], [10.373, 1.164, 4.621], [0.012, 6.847, 0.459], [3.832, 3.673, 3.102], [11.135, 10.283, 6.675], [4.934, 4.563, 7.743], [7.739, 9.194, 4.836], [0.735, 7.974, 6.797], [9.605, 3.479, 9.495], [10.706, 3.249, 0.985], [2.584, 10.421, 3.153], [7.479, 5.739, 7.657], [3.633, 2.663, 6.518], [8.113, 3.143, 0.362], [6.496, 3.738, 3.078], [9.214, 8.882, 11.117], [6.905, 3.854, 9.382], [2.588, 6.121, 0.671], [7.971, 1.467, 9.493], [7.579, 1.207, 4.485]], "Si": [[10.967, 2.697, 9.063], [5.115, 4.412, 3.615], [7.729, 2.15, 5.796], [8.113, 3.002, 9.992], [9.229, 2.835, 1.486], [7.898, 4.247, 3.768], [5.858, 7.731, 10.049], [3.08, 9.207, 2.097], [1.524, 7.31, 0.313], [3.029, 4.734, 11.199], [0.341, 4.634, 6.729], [5.046, 3.398, 6.472], [9.038, 8.965, 3.869], [4.303, 7.008, 4.144], [6.189, 9.023, 4.378], [6.345, 5.135, 8.591], [0.838, 2.499, 0.595], [9.226, 0.443, 9.387], [3.012, 8.313, 9.045], [10.571, 8.694, 6.456]], "Ti": [[7.474, 6.891, 2.169], [8.965, 10.44, 0.951]]}}, "run_times": ["melt and quench on the learned potential PET-MAD-S 1.6 (with VASP's single points, to correct its pressure), 6 runs (98 to 101 atoms): 4,562 to 8,018 s each on 4 vCPUs (AMD EPYC, Intel Xeon).", "r²SCAN+rVV10 relaxation in VASP, 6 runs (98 to 101 atoms): 219 to 543 s each on 16 vCPUs (AMD EPYC, Intel Xeon).", "r²SCAN response to a field in VASP, 4 runs (98 to 101 atoms): 1,116 to 1,881 s each on 16 vCPUs (AMD EPYC).", "r²SCAN+rVV10 force constants in VASP, 4 runs (98 to 101 atoms): 425 to 674 s each on 16 vCPUs (AMD EPYC).", "r²SCAN+rVV10 elastic constants in VASP, 6 runs (98 to 101 atoms): 938 to 1,543 s each on 16 vCPUs (AMD EPYC).", "HSE06 levels in VASP, 4 runs (98 to 101 atoms): 106 to 249 s each on 16 vCPUs (AMD EPYC).", "r²SCAN optical spectrum in VASP, 4 runs (98 to 101 atoms): 571 to 705 s each on 16 vCPUs (AMD EPYC)."]}